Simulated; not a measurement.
{"material": "amorphous Co₇₉Hf₁₅Mo₆", "nominal_atomic_percent": {"Co": 79.0, "Hf": 15.0, "Mo": 6.0}, "how_its_cells_were_made": "The learned potential PET-OMat-S 1.0 cooled 4 melts of about 100 atoms (starting temperature 1800 to 2100 K) at 14 to 17 K/ps, with its pressure corrected to DFT's, to 45% of their starting temperature, and then to 300 K in a few ps. VASP, in r²SCAN at one k-point, with collinear spin from a ferromagnetic start, then relaxed each glass's atoms and volume at 0 K. So fast a quench leaves more disorder than a real glass has, and the composition may really crystallise or unmix.", "cell": "Number 1 of 4. One cell's values scatter about the glass's.", "atoms_in_the_cell": {"Co": 78, "Hf": 15, "Mo": 6}, "structure": {"method": "A learned potential's quench, relaxed in r²SCAN by VASP.", "cubic_cell_side_angstrom": 10.775, "positions_angstrom": {"Co": [[7.52, 9.81, 3.69], [9.0, 1.04, 0.32], [2.2, 3.38, 2.3], [5.86, 10.52, 7.84], [9.35, 7.42, 6.83], [4.7, 6.85, 0.74], [9.04, 6.48, 0.75], [0.52, 6.43, 8.08], [2.13, 1.98, 0.38], [1.26, 8.9, 3.5], [2.89, 10.56, 0.18], [2.35, 2.98, 8.99], [6.49, 3.2, 10.08], [0.09, 2.35, 9.95], [8.27, 9.08, 8.47], [5.15, 9.27, 4.26], [4.58, 5.06, 2.72], [3.56, 10.0, 8.82], [0.33, 5.51, 5.99], [4.12, 1.29, 1.61], [6.57, 4.54, 4.16], [5.76, 0.47, 3.02], [4.55, 5.34, 5.04], [3.38, 0.12, 4.61], [10.13, 4.81, 10.01], [9.39, 7.06, 9.24], [8.45, 3.32, 0.82], [9.95, 9.72, 6.89], [6.41, 1.44, 0.8], [0.46, 0.23, 0.28], [8.08, 0.61, 7.19], [8.29, 1.33, 2.52], [6.66, 4.48, 8.03], [7.78, 3.92, 6.1], [1.84, 2.11, 4.91], [5.56, 5.64, 9.8], [8.72, 3.6, 3.33], [4.32, 9.61, 6.52], [2.47, 4.88, 4.01], [0.59, 6.81, 10.68], [9.93, 10.27, 2.57], [4.75, 5.8, 7.46], [0.7, 10.51, 4.98], [5.87, 8.47, 2.06], [9.1, 5.23, 7.59], [4.8, 7.47, 5.88], [6.82, 6.07, 6.09], [6.27, 2.07, 7.82], [2.59, 6.47, 5.94], [9.84, 0.23, 8.98], [8.17, 7.95, 2.47], [7.88, 5.22, 9.92], [10.43, 1.87, 3.93], [0.99, 6.68, 4.03], [1.48, 4.25, 0.01], [5.2, 9.94, 0.25], [4.51, 3.64, 8.58], [5.39, 3.54, 6.24], [6.24, 6.99, 3.88], [1.95, 10.16, 6.88], [6.34, 3.02, 2.37], [2.9, 7.94, 7.63], [9.89, 3.37, 5.97], [7.13, 7.8, 10.67], [5.77, 0.48, 5.53], [4.52, 1.31, 9.79], [7.3, 6.78, 8.23], [0.72, 8.04, 6.12], [9.74, 8.66, 4.49], [3.75, 9.67, 2.31], [2.77, 8.7, 5.14], [0.39, 4.02, 4.23], [0.41, 4.02, 8.08], [10.42, 7.52, 2.33], [10.54, 2.29, 1.61], [1.78, 0.73, 9.1], [7.39, 10.13, 1.37], [3.13, 8.18, 10.4]], "Hf": [[10.64, 4.92, 1.95], [9.41, 9.1, 0.19], [2.53, 4.05, 6.5], [5.33, 8.17, 8.82], [8.93, 6.11, 4.44], [8.68, 2.76, 8.67], [6.9, 5.52, 1.65], [2.79, 5.85, 9.24], [4.24, 2.66, 4.0], [4.23, 3.74, 0.55], [3.75, 1.39, 7.11], [0.38, 1.48, 7.08], [1.69, 0.71, 2.67], [0.89, 8.94, 8.93], [7.19, 8.81, 6.07]], "Mo": [[3.65, 7.29, 3.33], [9.04, 0.34, 5.03], [2.44, 6.12, 1.5], [7.21, 2.06, 4.69], [7.22, 0.15, 9.67], [1.41, 8.84, 1.2]]}}, "density": {"method": "The volume that VASP's r²SCAN gave after the learned potential's quench.", "known_error": "Against 31 measured amorphous metals it was 3% high on average, and its root-mean-square error in a change was 9%.", "g_per_cm3": 10.4}}